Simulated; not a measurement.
{"formula": "AgGa5Bi", "space_group": "P4/mmm", "property": "electric field gradients and quadrupole couplings", "method": {"name": "r²SCAN", "program": "dft", "known_error": "In our tests on 74 crystals, 83 quadrupole couplings of various elements lay typically 10% from the measured ones, and within 25% four times in five, though small ones can be far off."}, "notes": ["The gradients are for atoms at rest. Vzz is the tensor's principal value of largest size. A coupling is the size of eQVzz/h, for the isotope's tabulated quadrupole moment Q (Stone, IAEA, INDC(NDS)-0833, 2021, and for Bi arXiv:2503.19488). A site's number counts its element's sites in the structure's order. The gradients are calculated with harder PAW data than usual, which can change the gradients at elements other than Bi by about a tenth.", "Spin–orbit coupling is left out, which can move the gradients at and beside Bi. In our tests it moved some heavy elements' by next to nothing, and Bi's in Bi₂Se₃ by over half."], "caution": "Some of these results are doubtful; see the notes after them.", "values": {"sites": {"Ag": {"Vzz_1e21_V_per_m2": -1.13, "asymmetry": 0.0}, "Ga1": {"Vzz_1e21_V_per_m2": null}, "Ga2": {"Vzz_1e21_V_per_m2": -1.28, "asymmetry": 0.4, "isotope": "69Ga", "quadrupole_coupling_size_MHz": 5.3, "highest_NQR_line_MHz": 2.72}, "Bi": {"Vzz_1e21_V_per_m2": 20.1, "asymmetry": 0.0, "Vzz_axis": "along c", "isotope": "209Bi", "quadrupole_coupling_size_MHz": 206, "highest_NQR_line_MHz": 34.3}}}, "structure": {"cell": {"a": 4.106, "c": 8.613}, "sites": [["Ag", "1a", 0, 0, 0], ["Ga", "1c", 0.5, 0.5, 0], ["Ga", "4i", 0, 0.5, 0.2357], ["Bi", "1d", 0.5, 0.5, 0.5]], "relaxed_in": "r²SCAN", "starting_structure": "a calculated one from the Alexandria database"}, "ground_state": {"method": "r²SCAN", "program": "dft", "energy_above_hull_meV_per_atom": 160, "magnetic_order": "none"}, "notes_on_the_results": {"notes": ["In 10²¹ V/m², Vzz comes out as +0.27 (asymmetry 0.00) at Ga1. That isn't given as a value, since it changes much with the k-points.", "At Bi, a coarser mesh of k-points changes the gradient by 8%.", "By Löwdin's projections, Bi's p orbital along the axis of Vzz holds 0.86 electrons, and the two across it 0.99 each on average. These counts move charge from anions to cations, so they compare only between sites with like neighbours, and to about 0.03 electron. In our tests an imbalance of under 0.2 electron followed the gradient poorly.", "At Ag and Ga2, a coarser mesh of k-points may change the gradient by up to a quarter, or by 0.04 × 10²¹ V/m² where it is small."]}, "run_times": {"this_property": ["r²SCAN single point with electric field gradients (7 atoms, 2,700 k-points, 800 eV cutoff): 30 s on 16 vCPUs (Intel Xeon).", "r²SCAN single point with electric field gradients (7 atoms, 1,210 k-points, 800 eV cutoff): 25 s on 4 vCPUs (AMD EPYC).", "r²SCAN single point (7 atoms, 576 k-points): 21 s on 4 vCPUs (Intel Xeon).", "Together these used 11 vCPU-minutes."]}}